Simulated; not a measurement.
{"formula": "MgS", "space_group": "R3m", "property": "surface energy and band edges", "of": {"face": "(1 0 -1 1)", "terminations": ["Mg, with S at 0.22 Å, Mg at 0.58 Å, S at 0.79 Å and Mg at 1.44 Å beneath it as cut", "S, with Mg at 0.22 Å, S at 0.58 Å, Mg at 0.79 Å and S at 1.44 Å beneath it as cut"]}, "method": {"name": "r²SCAN on a slab", "program": "dft"}, "notes": ["The cut breaks 9.5 Mg–S (2.45 Å) bonds per nm², for the two new faces together.", "The slab's two sides differ, so its energy and stress are their means, and any pair of numbers is in the order of the terminations.", "The slab is bare and stoichiometric. A learned potential (PET-OMat) chose its cut.", "The remaining notes are on the crystal's structure and ground state.", "The gap in r²SCAN is typically 20 to 30% too narrow, by our tests."], "caution": "Some of these results are doubtful; see the notes after them.", "structure": {"cell": {"a": 4.015, "c": 39.012}, "sites": [["Mg", "3a", 0, 0, 0], ["Mg", "3a", 0, 0, 0.1662], ["Mg", "3a", 0, 0, 0.4164], ["Mg", "3a", 0, 0, 0.5831], ["S", "3a", 0, 0, 0.1033], ["S", "3a", 0, 0, 0.3536], ["S", "3a", 0, 0, 0.5201], ["S", "3a", 0, 0, 0.937]], "relaxed_in": "r²SCAN", "starting_structure": "a calculated one from the Alexandria database", "slab": {"atoms": 40, "thickness_A": 17.3, "surface_cell": {"a": 4.01, "b": 13.21, "gamma": 98.7}}}, "values": {"mean_surface_energy_J_per_m2": null, "ionisation_energy_eV": null, "electron_affinity_eV": null}, "ground_state": {"method": "r²SCAN", "program": "dft", "energy_above_hull_meV_per_atom": 27, "magnetic_order": "none"}, "notes_on_the_results": {"notes": ["As cut, the slab has an electric field inside, from a polar cut or from charge that passes between its sides, and it wasn't relaxed. Another termination of this face needn't have one. Such a field tilts a slab's levels, and makes its energy depend on its thickness. So its figures are unreliable, and none is given as a value.", "The remaining notes are on the crystal's structure and ground state.", "The crystal lies 27 meV per atom above another structure of this formula, a measured one (COD 9008672) in space group Fm-3m."], "on_the_method": {"known_error": "None applies, since it gives no value."}}, "run_times": {"this_property": ["The learned potential PET-OMat, first guess at the structure, which DFT may not use (8 atoms): 12 s on 4 vCPUs (AMD EPYC).", "The learned potential PET-OMat, screening and relaxations of candidate slabs, 5 runs (at most 128 atoms): from 55 s (1 face) to 5.1 min (14 faces) on 16 vCPUs, summing to 9.7 min.", "r²SCAN relaxation in a fixed cell, 3 runs (cell with vacuum, 4 steps): from 23 s (32 atoms, 8 k-points) to 46 s (72 atoms, 6 k-points) on 16 vCPUs (Intel Xeon), summing to 1.8 min.", "r²SCAN single point, 21 runs: from 15 s (32 atoms, 10 k-points, cell with vacuum) to 7.2 min (80 atoms, 35 k-points, cell with vacuum) on 16 vCPUs, summing to 38 min.", "r²SCAN single point, 8 runs: from 11 s (8 atoms, 72 k-points) to 38 s (48 atoms, 2 k-points, cell with vacuum) on 4 vCPUs (Intel Xeon), summing to 2.7 min.", "r²SCAN single point with band energies (72 atoms, 6 k-points, bands at 17 k-points, cell with vacuum): 2.5 min on 16 vCPUs (Intel Xeon).", "r²SCAN single point with band energies (8 atoms, 49 k-points, bands at 1 k-point): 6 s on 4 vCPUs (Intel Xeon).", "HSE06 single point with band energies (8 atoms, 49 k-points, bands at 2 k-points): 26 s on 16 vCPUs (Intel Xeon).", "HSE06 single point (48 atoms, 2 k-points, cell with vacuum): 58 s on 16 vCPUs (Intel Xeon).", "Together these used 14 vCPU-hours.", "These runs were for 8 cuts of its faces together."]}}